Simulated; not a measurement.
{"formula": "LaSiTe3", "space_group": "P2_1/c", "property": "effective masses", "method": {"name": "r²SCAN+rVV10 without spin–orbit coupling or phonons, as the bare bands' conductivity masses, averaged over each edge's carriers at 300 K", "program": "The DFT code and BoltzTraP2 26.3.1", "known_error": "In our tests against HSE06 with spin–orbit coupling, r²SCAN's mean masses were 8% off for the electrons of 12 semiconductors and 13% off for the holes of nine, which were mostly too light."}, "notes": ["A carrier's mass is the harmonic mean over directions.", "The distance to the next band is the least at one k-point, among the states within 0.1 eV of the edge.", "Spin–orbit coupling on its heavy atoms can change the masses markedly.", "Coordinates of k are in the reciprocal axes of the conventional cell.", "The remaining notes are on the crystal's structure and ground state.", "The gap in r²SCAN+rVV10 is typically 20 to 30% too narrow, by our tests.", "With spin–orbit coupling a gap in r²SCAN+rVV10 is usually too narrow, so it needn't be nearer the real one than the gap without."], "values": {"electron_mass_mₑ": 1.1, "electron_masses_by_direction_mₑ": {"at 4° from the normal to the bc plane": 0.6, "along b": 1.5, "at 4° from c": 2.4}, "electron_density_of_states_mass_mₑ": 1.3, "effective_density_of_conduction_states_at_300_K_per_cm3": 3.6e+19, "conduction_bottom_at": "zone-boundary point k = (0.5, 0, 0)", "distance_to_the_next_conduction_band_eV": 0.0, "hole_mass_mₑ": 0.93, "hole_masses_by_direction_mₑ": {"at 4° from the normal to the ab plane": 0.51, "along b": 1.1, "at 4° from a": 3.1}, "hole_density_of_states_mass_mₑ": 1.9, "effective_density_of_valence_states_at_300_K_per_cm3": 6.4e+19, "valence_top_at": "near k = (0, 0.08, 0)", "distance_to_the_next_valence_band_eV": 0.0}, "structure": {"cell": {"a": 7.375, "b": 8.463, "c": 12.472, "beta": 124.43}, "sites": [["La", "4e", 0.2092, 0.1228, 0.2505], ["Si", "4e", 0.1337, 0.5936, 0.0623], ["Te", "4e", 0.09, 0.1828, 0.9389], ["Te", "4e", 0.2887, 0.6892, 0.9397], ["Te", "4e", 0.4122, 0.0266, 0.777]], "relaxed_in": "r²SCAN+rVV10", "starting_structure": "a calculated one from the Alexandria database"}, "ground_state": {"method": "r²SCAN+rVV10", "program": "dft", "energy_above_hull_meV_per_atom": 1, "magnetic_order": "none"}, "run_times": {"this_property": ["r²SCAN+rVV10 single point with band energies, 6 runs (20 atoms, 18 k-points): from 17 s (bands at 33 k-points) to 95 s (bands at 261 k-points) on 16 vCPUs (AMD EPYC), summing to 6.0 min.", "r²SCAN+rVV10 single point with band energies (20 atoms, 18 k-points, bands at 1 k-point): 20 s on 4 vCPUs (AMD EPYC).", "BoltzTraP2, band interpolation and Boltzmann transport (20 atoms, 12 bands, 642 irreducible k-points): 28 s on 4 vCPUs (AMD EPYC).", "Together these used 99 vCPU-minutes."]}}